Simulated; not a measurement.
{"formula": "La3Co4Ge4", "space_group": "C2/m", "property": "electric field gradients and quadrupole couplings", "method": {"name": "r²SCAN", "program": "dft", "known_error": "In our tests on 74 crystals, none a known magnet or with a U, 83 quadrupole couplings lay typically 10% from the measured ones, but small ones can be far off, and in four salts with nearly degenerate d orbitals Fe's Mössbauer splittings were mostly 1.6 to 3 times too large."}, "notes": ["The gradients are for atoms at rest. Vzz is the tensor's principal value of largest size. A coupling is the size of eQVzz/h, for the isotope's tabulated quadrupole moment Q (Stone, IAEA, INDC(NDS)-0833, 2021). A site's number counts its element's sites in the structure's order.", "At La1, La2, Ge1 and Ge2, a coarser mesh of k-points may change the gradient by up to a quarter, or by 0.04 × 10²¹ V/m² where it is small.", "The gradients are those of the magnetic state, whose order, uneven filling of the orbitals or slight distortion can give a site a gradient or an asymmetry that the structure's symmetry forbids. Where it makes a site's atoms differ, the largest is given. An NQR line leaves out the hyperfine field of that order, which would split it.", "The remaining notes are on the crystal's structure and ground state.", "r²SCAN puts the magnetic metals Cr, Fe and Co too low in energy beside many of their compounds, so one that has been made can seem unstable, most of all where that element is among its competing phases.", "r²SCAN can give a metal moments that are too large, or that the real one lacks, and can choose the wrong order."], "caution": "The crystal's structure or ground state is in some doubt; see the notes after the results.", "values": {"sites": {"La1": {"Vzz_1e21_V_per_m2": -4.34, "asymmetry": 0.34, "isotope": "139La", "quadrupole_coupling_size_MHz": 21.6, "highest_NQR_line_MHz": 4.58}, "La2": {"Vzz_1e21_V_per_m2": 4.89, "asymmetry": 0.8, "isotope": "139La", "quadrupole_coupling_size_MHz": 24.4, "highest_NQR_line_MHz": 4.87}, "Co1": {"Vzz_1e21_V_per_m2": 1.48, "asymmetry": 0.61, "Vzz_axis": "along c", "isotope": "59Co", "quadrupole_coupling_size_MHz": 15.1, "highest_NQR_line_MHz": 3.11}, "Co2": {"Vzz_1e21_V_per_m2": 6.73, "asymmetry": 0.68, "Vzz_axis": "along b", "isotope": "59Co", "quadrupole_coupling_size_MHz": 68.3, "highest_NQR_line_MHz": 13.9}, "Ge1": {"Vzz_1e21_V_per_m2": 2.71, "asymmetry": 0.65, "isotope": "73Ge", "quadrupole_coupling_size_MHz": 12.8, "highest_NQR_line_MHz": 2.06}, "Ge2": {"Vzz_1e21_V_per_m2": 9.01, "asymmetry": 0.73, "isotope": "73Ge", "quadrupole_coupling_size_MHz": 42.7, "highest_NQR_line_MHz": 6.8}}}, "structure": {"cell": {"a": 24.203, "b": 4.293, "c": 4.265, "beta": 99.23}, "sites": [["La", "2a", 0, 0, 0], ["La", "4i", 0.1541, 0, 0.6698], ["Co", "4i", 0.2486, 0, 0.269], ["Co", "4i", 0.4011, 0, 0.9273], ["Ge", "4i", 0.2987, 0, 0.8066], ["Ge", "4i", 0.4461, 0, 0.4605]], "relaxed_in": "r²SCAN", "starting_structure": "a calculated one from the Open Quantum Materials Database"}, "ground_state": {"method": "r²SCAN", "program": "dft", "energy_above_hull_meV_per_atom": 75, "magnetic_order": "antiferromagnetic"}, "notes_on_the_results": {"notes": ["By Löwdin's projections, Co1's d orbitals hold 7.83 electrons, and dxy + dx²−y² − (dxz + dyz)/2 − dz² is +0.10, with z along the axis of Vzz; Co2's d orbitals hold 7.76 electrons, and dxy + dx²−y² − (dxz + dyz)/2 − dz² is −0.06, with z along the axis of Vzz. These counts move charge from anions to cations, so they compare only between sites with like neighbours, and to about 0.03 electron. A positive imbalance makes Vzz more positive, but uneven p orbitals, which aren't counted, often outweigh it.", "The remaining notes are on the crystal's structure and ground state.", "The crystal's relaxation began in space group Immm with 11 atoms in the primitive cell, and didn't keep that symmetry.", "Another structure of this formula, one from Alexandria in space group I-43m, lies 35 meV per atom below the crystal."]}, "run_times": {"this_property": ["r²SCAN single point with electric field gradients, 2 runs (22 atoms, spin-polarised): 2.7 min (225 k-points) and 6.0 min (480 k-points) on 16 vCPUs (Intel Xeon).", "r²SCAN single point (22 atoms, 240 k-points, spin-polarised): 4.2 min on 16 vCPUs (Intel Xeon).", "Together these used 3.5 vCPU-hours."]}}